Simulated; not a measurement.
{"series": "Ions by the loss of F from HfF3X, in the gas", "what_changes": "the ligand X", "about": "These values are gathered from the members' own records, and the series may have further members that aren't given here. A pair of members is compared in the methods that have both. The methods disagree on it if two put it in opposite orders, each by more than any stated margin, and it's otherwise too close to tell if one is within that margin. Signs are counted likewise. A percentage is null where the mean size is within the margin. Agreement between methods doesn't show that they're right.", "quantities": [{"quantity": "the threshold at 0 K of dissociative attachment, with the electron on what is lost, in eV", "methods_and_checks": ["A threshold is the least energy that an electron has to bring for the parts at rest, with no barrier or resonance calculated, and a negative one means that the step gives out energy. Single points in PySCF, in a triple-zeta basis with diffuse functions (quadruple zeta for CCSD(T)), on ωB97X-D3(BJ) structures, with a shared spin–orbit shift and, unless the value is vertical, zero-point energy. A member may never have been made. Each ion has the lowest form that any start reached. Other isomers weren't searched for, and may lie lower. Thresholds of attachment aren't checked against measurements."], "members": [{"member": "e⁻ + HfCpF3 → HfCpF2 + F⁻ (X = Cp)", "ωB97M-V": 3.42, "PBE0-D3(BJ)": 3.35, "r²SCAN-D4": 3.44, "B2GP-PLYP-D3(BJ)": 3.39}, {"member": "e⁻ + HfHF3 → HfHF2 + F⁻ (X = H)", "ωB97M-V": 3.8, "PBE0-D3(BJ)": 3.75, "r²SCAN-D4": 3.82, "B2GP-PLYP-D3(BJ)": 3.77, "CCSD(T)": 3.81}, {"member": "e⁻ + HfMeF3 → HfMeF2 + F⁻ (X = Me)", "ωB97M-V": 3.79, "PBE0-D3(BJ)": 3.73, "r²SCAN-D4": 3.81, "B2GP-PLYP-D3(BJ)": 3.77, "CCSD(T)": 3.8}, {"member": "e⁻ + HfF4 → HfF3 + F⁻ (X = F)", "ωB97M-V": 3.6, "PBE0-D3(BJ)": 3.54, "r²SCAN-D4": 3.62, "B2GP-PLYP-D3(BJ)": 3.56, "CCSD(T)": 3.61}, {"member": "e⁻ + HfF3Cl → HfF2Cl + F⁻ (X = Cl)", "ωB97M-V": 3.58, "PBE0-D3(BJ)": 3.53, "r²SCAN-D4": 3.61, "B2GP-PLYP-D3(BJ)": 3.54, "CCSD(T)": 3.58}, {"member": "e⁻ + HfF3(NH2) → HfF2(NH2) + F⁻ (X = NH2, amido)", "ωB97M-V": 3.6, "PBE0-D3(BJ)": 3.52, "r²SCAN-D4": 3.58, "B2GP-PLYP-D3(BJ)": 3.55, "CCSD(T)": 3.58}, {"member": "e⁻ + HfF3(NMe2) → HfF2(NMe2) + F⁻ (X = NMe2, dimethylamido)", "ωB97M-V": 3.57, "PBE0-D3(BJ)": 3.48, "r²SCAN-D4": 3.54, "B2GP-PLYP-D3(BJ)": 3.52, "CCSD(T)": 3.55}, {"member": "e⁻ + HfF3(OH) → HfF2(OH) + F⁻ (X = OH, hydroxo)", "ωB97M-V": 3.61, "PBE0-D3(BJ)": 3.55, "r²SCAN-D4": 3.62, "B2GP-PLYP-D3(BJ)": 3.57, "CCSD(T)": 3.61}], "agreement": {"margin": 0.05, "all methods": {"on_each_member's_sign": {"agree": 8, "disagree": 0}, "on_each_pair's_order": {"agree": 17, "disagree": 0, "too_close_to_tell": 11}}, "PBE0-D3(BJ) against ωB97M-V": {"on_each_member's_sign": {"agree": 8, "disagree": 0}, "on_each_pair's_order": {"agree": 17, "disagree": 0, "too_close_to_tell": 11}, "mean_difference": -0.065, "mean_absolute_difference_as_percent_of_the_mean_size": 1.8, "mean_absolute_difference_in_changes_between_members_as_percent_of_their_mean_size": 11.9}, "r²SCAN-D4 against ωB97M-V": {"on_each_member's_sign": {"agree": 8, "disagree": 0}, "on_each_pair's_order": {"agree": 17, "disagree": 0, "too_close_to_tell": 11}, "mean_difference": 0.00875, "mean_absolute_difference_as_percent_of_the_mean_size": 0.6, "mean_absolute_difference_in_changes_between_members_as_percent_of_their_mean_size": 16.9}, "B2GP-PLYP-D3(BJ) against ωB97M-V": {"on_each_member's_sign": {"agree": 8, "disagree": 0}, "on_each_pair's_order": {"agree": 17, "disagree": 0, "too_close_to_tell": 11}, "mean_difference": -0.0375, "mean_absolute_difference_as_percent_of_the_mean_size": 1.0, "mean_absolute_difference_in_changes_between_members_as_percent_of_their_mean_size": 8.8}, "CCSD(T) against ωB97M-V": {"on_each_member's_sign": {"agree": 7, "disagree": 0}, "on_each_pair's_order": {"agree": 10, "disagree": 0, "too_close_to_tell": 11}, "mean_difference": -0.00143, "mean_absolute_difference_as_percent_of_the_mean_size": 0.3, "mean_absolute_difference_in_changes_between_members_as_percent_of_their_mean_size": 14.3}}}, {"quantity": "the threshold at 0 K of dissociative ionisation, in eV", "methods_and_checks": ["A threshold is the least energy that an electron has to bring for the parts at rest, with no barrier or resonance calculated, and a negative one means that the step gives out energy. Single points in PySCF, in a triple-zeta basis with diffuse functions (quadruple zeta for CCSD(T)), on ωB97X-D3(BJ) structures, with a shared spin–orbit shift and, unless the value is vertical, zero-point energy. A member may never have been made. Each ion has the lowest form that any start reached. Other isomers weren't searched for, and may lie lower. The check that follows covers only the members that are marked as within it. On 16 measured thresholds of dissociative ionisation (of halomethanes, three hydrides and three carbonyls), ωB97M-V is off by a mean of 0.25 eV (2.1%), which passes the limit of 3% that was set beforehand, as do its trends."], "members": [{"member": "e⁻ + HfCpF3 → HfCpF2⁺ + F + 2 e⁻ (X = Cp)", "ωB97M-V": 13.44, "PBE0-D3(BJ)": 13.31, "r²SCAN-D4": 13.54, "B2GP-PLYP-D3(BJ)": 13.47}, {"member": "e⁻ + HfHF3 → HfHF2⁺ + F + 2 e⁻ (X = H)", "ωB97M-V": 14.79, "PBE0-D3(BJ)": 14.67, "r²SCAN-D4": 14.83, "B2GP-PLYP-D3(BJ)": 14.82, "CCSD(T)": 14.84}, {"member": "e⁻ + HfMeF3 → HfMeF2⁺ + F + 2 e⁻ (X = Me)", "ωB97M-V": 14.39, "PBE0-D3(BJ)": 14.24, "r²SCAN-D4": 14.37, "B2GP-PLYP-D3(BJ)": 14.42, "CCSD(T)": 14.46}, {"member": "e⁻ + HfF4 → HfF3⁺ + F + 2 e⁻ (X = F)", "ωB97M-V": 14.93, "PBE0-D3(BJ)": 14.81, "r²SCAN-D4": 14.95, "B2GP-PLYP-D3(BJ)": 14.97, "CCSD(T)": 14.98}, {"member": "e⁻ + HfF3Cl → HfF2Cl⁺ + F + 2 e⁻ (X = Cl)", "ωB97M-V": 14.84, "PBE0-D3(BJ)": 14.7, "r²SCAN-D4": 14.85, "B2GP-PLYP-D3(BJ)": 14.86, "CCSD(T)": 14.89}, {"member": "e⁻ + HfF3(NH2) → HfF2(NH2)⁺ + F + 2 e⁻ (X = NH2, amido)", "ωB97M-V": 14.07, "PBE0-D3(BJ)": 13.93, "r²SCAN-D4": 14.07, "B2GP-PLYP-D3(BJ)": 14.09, "CCSD(T)": 14.12}, {"member": "e⁻ + HfF3(NMe2) → HfF2(NMe2)⁺ + F + 2 e⁻ (X = NMe2, dimethylamido)", "ωB97M-V": 13.71, "PBE0-D3(BJ)": 13.55, "r²SCAN-D4": 13.69, "B2GP-PLYP-D3(BJ)": 13.68, "CCSD(T)": 13.72}, {"member": "e⁻ + HfF3(OH) → HfF2(OH)⁺ + F + 2 e⁻ (X = OH, hydroxo)", "ωB97M-V": 14.35, "PBE0-D3(BJ)": 14.22, "r²SCAN-D4": 14.37, "B2GP-PLYP-D3(BJ)": 14.38, "CCSD(T)": 14.41}], "agreement": {"margin": 0.05, "all methods": {"on_each_member's_sign": {"agree": 8, "disagree": 0}, "on_each_pair's_order": {"agree": 26, "disagree": 0, "too_close_to_tell": 2}}, "PBE0-D3(BJ) against ωB97M-V": {"on_each_member's_sign": {"agree": 8, "disagree": 0}, "on_each_pair's_order": {"agree": 26, "disagree": 0, "too_close_to_tell": 2}, "mean_difference": -0.136, "mean_absolute_difference_as_percent_of_the_mean_size": 1.0, "mean_absolute_difference_in_changes_between_members_as_percent_of_their_mean_size": 2.6}, "r²SCAN-D4 against ωB97M-V": {"on_each_member's_sign": {"agree": 8, "disagree": 0}, "on_each_pair's_order": {"agree": 26, "disagree": 0, "too_close_to_tell": 2}, "mean_difference": 0.0187, "mean_absolute_difference_as_percent_of_the_mean_size": 0.2, "mean_absolute_difference_in_changes_between_members_as_percent_of_their_mean_size": 6.6}, "B2GP-PLYP-D3(BJ) against ωB97M-V": {"on_each_member's_sign": {"agree": 8, "disagree": 0}, "on_each_pair's_order": {"agree": 26, "disagree": 0, "too_close_to_tell": 2}, "mean_difference": 0.0213, "mean_absolute_difference_as_percent_of_the_mean_size": 0.2, "mean_absolute_difference_in_changes_between_members_as_percent_of_their_mean_size": 3.1}, "CCSD(T) against ωB97M-V": {"on_each_member's_sign": {"agree": 7, "disagree": 0}, "on_each_pair's_order": {"agree": 19, "disagree": 0, "too_close_to_tell": 2}, "mean_difference": 0.0486, "mean_absolute_difference_as_percent_of_the_mean_size": 0.3, "mean_absolute_difference_in_changes_between_members_as_percent_of_their_mean_size": 3.5}}}, {"quantity": "the threshold at 0 K of dissociative attachment, with the electron on what remains, in eV", "methods_and_checks": ["A threshold is the least energy that an electron has to bring for the parts at rest, with no barrier or resonance calculated, and a negative one means that the step gives out energy. Single points in PySCF, in a triple-zeta basis with diffuse functions (quadruple zeta for CCSD(T)), on ωB97X-D3(BJ) structures, with a shared spin–orbit shift and, unless the value is vertical, zero-point energy. A member may never have been made. Each ion has the lowest form that any start reached. Other isomers weren't searched for, and may lie lower. Thresholds of attachment aren't checked against measurements."], "members": [{"member": "e⁻ + HfCpF3 → HfCpF2⁻ + F (X = Cp)", "ωB97M-V": 6.29, "PBE0-D3(BJ)": 6.14, "r²SCAN-D4": 6.32, "B2GP-PLYP-D3(BJ)": 6.19}, {"member": "e⁻ + HfHF3 → HfHF2⁻ + F (X = H)", "ωB97M-V": 6.27, "PBE0-D3(BJ)": 6.17, "r²SCAN-D4": 6.38, "B2GP-PLYP-D3(BJ)": 6.25, "CCSD(T)": 6.15}, {"member": "e⁻ + HfMeF3 → HfMeF2⁻ + F (X = Me)", "ωB97M-V": 6.23, "PBE0-D3(BJ)": 6.14, "r²SCAN-D4": 6.35, "B2GP-PLYP-D3(BJ)": 6.19, "CCSD(T)": 6.09}, {"member": "e⁻ + HfF4 → HfF3⁻ + F (X = F)", "ωB97M-V": 5.7, "PBE0-D3(BJ)": 5.64, "r²SCAN-D4": 5.88, "B2GP-PLYP-D3(BJ)": 5.69, "CCSD(T)": 5.63}, {"member": "e⁻ + HfF3Cl → HfF2Cl⁻ + F (X = Cl)", "ωB97M-V": 5.62, "PBE0-D3(BJ)": 5.58, "r²SCAN-D4": 5.83, "B2GP-PLYP-D3(BJ)": 5.62, "CCSD(T)": 5.54}, {"member": "e⁻ + HfF3(NH2) → HfF2(NH2)⁻ + F (X = NH2, amido)", "ωB97M-V": 6.14, "PBE0-D3(BJ)": 6.06, "r²SCAN-D4": 6.28, "B2GP-PLYP-D3(BJ)": 6.09, "CCSD(T)": 6.0}, {"member": "e⁻ + HfF3(NMe2) → HfF2(NMe2)⁻ + F (X = NMe2, dimethylamido)", "ωB97M-V": 6.17, "PBE0-D3(BJ)": 6.06, "r²SCAN-D4": 6.26, "B2GP-PLYP-D3(BJ)": 6.13, "CCSD(T)": 6.03}, {"member": "e⁻ + HfF3(OH) → HfF2(OH)⁻ + F (X = OH, hydroxo)", "ωB97M-V": 6.01, "PBE0-D3(BJ)": 5.9, "r²SCAN-D4": 6.13, "B2GP-PLYP-D3(BJ)": 5.98, "CCSD(T)": 5.91}], "agreement": {"margin": 0.05, "all methods": {"on_each_member's_sign": {"agree": 8, "disagree": 0}, "on_each_pair's_order": {"agree": 22, "disagree": 0, "too_close_to_tell": 6}}, "PBE0-D3(BJ) against ωB97M-V": {"on_each_member's_sign": {"agree": 8, "disagree": 0}, "on_each_pair's_order": {"agree": 24, "disagree": 0, "too_close_to_tell": 4}, "mean_difference": -0.0925, "mean_absolute_difference_as_percent_of_the_mean_size": 1.5, "mean_absolute_difference_in_changes_between_members_as_percent_of_their_mean_size": 13.6}, "r²SCAN-D4 against ωB97M-V": {"on_each_member's_sign": {"agree": 8, "disagree": 0}, "on_each_pair's_order": {"agree": 22, "disagree": 0, "too_close_to_tell": 6}, "mean_difference": 0.125, "mean_absolute_difference_as_percent_of_the_mean_size": 2.1, "mean_absolute_difference_in_changes_between_members_as_percent_of_their_mean_size": 21.9}, "B2GP-PLYP-D3(BJ) against ωB97M-V": {"on_each_member's_sign": {"agree": 8, "disagree": 0}, "on_each_pair's_order": {"agree": 24, "disagree": 0, "too_close_to_tell": 4}, "mean_difference": -0.0362, "mean_absolute_difference_as_percent_of_the_mean_size": 0.6, "mean_absolute_difference_in_changes_between_members_as_percent_of_their_mean_size": 11.8}, "CCSD(T) against ωB97M-V": {"on_each_member's_sign": {"agree": 7, "disagree": 0}, "on_each_pair's_order": {"agree": 19, "disagree": 0, "too_close_to_tell": 2}, "mean_difference": -0.113, "mean_absolute_difference_as_percent_of_the_mean_size": 1.9, "mean_absolute_difference_in_changes_between_members_as_percent_of_their_mean_size": 11.7}}}]}